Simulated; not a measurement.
{"fragment": "BO", "formula": "BO", "face": "δ-Ni₂Si(100)", "about": "Part of a survey of atoms and small clusters of C, B, Si and P, some with N or O, which a precursor or co-reactant might leave in the thermal atomic layer deposition of Ni2Si on itself. The slab was cut from the crystal at rev-vdW-DF2's lattice (a = 5.016, b = 3.715, c = 7.040 Å), and is 6.9 Å thick, with its lowest 44% of atoms held and Ni outermost. In rev-vdW-DF2 it had the lowest surface energy, by only 1 to 3%, of 57 endings of 9 low-index faces that aren't polar, each in its smallest cell, at chemical potentials midway between those of the film's equilibria with its two neighbouring solids. In rev-vdW-DF2's tests of this slab with Cl, CO and an adatom, a finer k-mesh than the energies' moved an energy of adsorption by up to 0.007 eV (0.5%), a wider cell (where the site was the same) by 0.009 eV (0.7%), and more held layers by 0.07 eV (5.0%), where the percentages are of those energies' mean size. The film is taken to be this form of the crystal, though it may grow in another, or be amorphous.", "method": "Plane-wave PAW DFT. rev-vdW-DF2 made the structures and vibrations, from starts that learned potentials proposed, and r²SCAN+rVV10, optB88-vdW and RPBE are single points on those structures. optB88-vdW is close kin to rev-vdW-DF2, so their agreement shows little, and RPBE has no dispersion, so it binds large fragments too weakly. A star marks what is adsorbed. Each fragment is alone in its cell on a clean face, where a film that grows is crowded and rough. Energies are electronic, with no zero-point energy unless they say so. The slab is Ni48Si24, with its lowest 32 atoms held, in a cell of 1.05 nm² by 22.5 Å, with a dipole correction. Its k-mesh is 2×2 shifted for structures and 3×3 for energies, which are extrapolated from a Gaussian smearing of 0.2 eV. Each energy had a search for lower electronic states. rev-vdW-DF2's also tested for a magnet, and the other methods have spin only where it found one. Free molecules and solids were relaxed in rev-vdW-DF2 too, in cells and meshes of their own, and each method has one cutoff for them and the slab. Atoms count as bonded within 1.22 times the sum of their covalent radii plus 0.1 Å, and hollows of different stacking aren't told apart. Wavenumbers are with the slab held still, so by the reduced mass the stretch of a bond to one of its atoms is too low, by up to about half where that atom is much the lighter.", "search": "The learned potential PET-MAD relaxed 40 starts, which were made by docking it at random sites. It then tried 16 changes to the lowest. Another learned potential relaxed 48 more starts. DFT relaxed 3 of the proposed structures.", "known_errors": ["Against 9 binding energies of H, O and small molecules on Ru, Rh and Ir, derived from measurements, the mean absolute error was 0.33 eV (29% of the mean size) in rev-vdW-DF2, 0.49 (43%) in r²SCAN+rVV10, 0.33 (29%) in optB88-vdW and 0.29 (25%) in RPBE. In rev-vdW-DF2, all of them were too strong. RPBE's error is mostly that of NH₃ and two alkanes, which it binds too weakly or not at all. In rev-vdW-DF2, 7 differences between them of over 0.2 eV (0.61 on average) were 25% off, and 100% had the right sign. So rev-vdW-DF2 missed our pass mark (0.2 eV and 25%, with differences under 50% off and 85% right in sign). Trends between faces are barely tested. No measured case had a halogen, a precursor or a large ligand, or was on Mo or a compound.", "No measured case had B, Si, P, a bare cluster or a C–C scission, and the error in an energy of formation grows with each atom.", "A random 75 early fragments were searched again, about three times as hard and from another seed. In rev-vdW-DF2 that found a state over 0.1 eV lower (3% of a mean formation energy) in 6 of them, by at most 0.8 eV. The larger ones among them had had about 50 to 65 starts on PET-MAD, where later ones have 112."], "formation_energy_eV": {"reaction": "BH3(g) + H2O(g) → BO* + 2.5 H2(g)", "rev-vdW-DF2": -2.12, "r²SCAN+rVV10": -2.21, "optB88-vdW": -2.08, "RPBE": -1.63, "range": "0.58 eV, 29% of their mean size (0.13 eV without RPBE)", "signs": "agree"}, "in_rev-vdW-DF2": {"bonded": "B to 2 Ni and 1 Si; O to 1 Ni", "bonds_to_the_slab_Å": {"B1–Ni(s)": [1.89, 2.33], "B1–Si(s)": [2.53], "O2–Ni(s)": [2.01]}, "own_bonds_Å": {"B1–O2": 1.26}, "bader_charge_e": -0.34, "bader_charges_e": {"B1": 1.07, "O2": -1.41}, "work_function_eV": {"clean": 4.95, "with_it": 5.4}, "d_band_centre_of_the_bonded_atoms_when_clean_eV": -1.33, "largest_move_of_a_slab_atom_Å": 0.23, "wavenumbers_cm-1": "102 234 305 324 360 1589", "poses_and_their_eV_above_it_on_the_structures_mesh": [["B to 2 Ni and 1 Si; O to 1 Ni", 0.0], ["B to 2 Ni", 0.39]], "structure_Å": "B1 0.00 0.00 1.15; O2 -0.85 0.66 1.81; Si(s) 0.87 1.27 -0.85; Ni(s) 1.24 -0.88 0.02; Ni(s) -1.37 1.57 0.09"}, "run_times": ["a search for a fragment's poses with the learned potential PET-MAD (74 atoms): 159 s on 16 vCPUs (Intel Xeon).", "relaxations with a learned potential, and not DFT (74 atoms): 12 s on one shared H100.", "rev-vdW-DF2 relaxation of a slab, 4 runs (72 to 74 atoms): 23 to 211 s each on 16 vCPUs (AMD EPYC, Intel Xeon).", "rev-vdW-DF2 single point on a slab, with a search for lower electronic states, 3 runs (72 to 74 atoms): 21 to 234 s each on 16 vCPUs (AMD EPYC).", "r²SCAN+rVV10 single point on a slab, with a search for lower electronic states, 2 runs (72 to 74 atoms): 89 to 136 s each on 16 vCPUs (AMD EPYC).", "optB88-vdW single point on a slab, with a search for lower electronic states, 2 runs (72 to 74 atoms): 32 to 142 s each on 16 vCPUs (AMD EPYC, Intel Xeon).", "RPBE single point on a slab, with a search for lower electronic states, 2 runs (72 to 74 atoms): 26 to 29 s each on 16 vCPUs (AMD EPYC).", "rev-vdW-DF2 force constants of an adsorbate by finite differences in the DFT code (74 atoms): 218 s on 16 vCPUs (AMD EPYC)."]}